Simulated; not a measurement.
{"formula": "C6H4Ag2N2O5", "space_group": "P2_1/c", "property": "point defect", "of": {"defect": "S on O's site", "site": ["O", "4e", 0.2732, 0.0374, 0.3819]}, "method": {"name": "HSE06 supercell at one k-point, with the atoms held where r²SCAN+rVV10 left them after a search in PBEsol, and corrected for its size", "program": "VASP 6.6.1, with our DFT code for the band gap and the permittivities, and pydefect 0.10.1 for the correction"}, "notes": ["Charges from +2 to −2 were calculated, in a supercell of 228 atoms whose images lie 12.1 Å apart. There, at one mean-value k-point, away from Γ, VASP relaxed 16 defect structures with PBEsol, and then, with r²SCAN+rVV10, the best at each charge that the defect held. A relaxation stops, often at its first step in the second functional, once it is predicted to gain under 4 meV more in the first or 8 meV in the second, and that gain is counted. One that runs out of steps may have up to 50 meV left. The size correction (after Kumagai and Oba) uses a static permittivity taken as 5.9 to 6.5 by axis. In our DFT code's perturbation theory with r²SCAN a polar vibration is too near zero in frequency to fix the permittivity, and that vibration is taken as real and very soft. Of three sites it is on the one that is lowest at a charge of 0, by 0.01 and 0.15 eV in PBEsol. Its other charges were started only there, and on another site its levels may differ. Of the five sites that O has, only three were calculated.", "An electron that might trap itself beside it wasn't sought. Only the nearest neighbours are listed, so longer bonds may be left out.", "The remaining notes are on the crystal's structure and ground state.", "r²SCAN+rVV10 puts Cu's and Ag's filled d levels too high, so such a compound's gap is typically 0.6 to 1.1 eV too narrow, and can close."], "caution": "Some of these results are doubtful; see the notes after them.", "values": {"host_band_gap_eV": 2.9, "stable_charges": null, "transition_levels": [{"charges": "+1/0", "above_valence_band_eV": null, "below_conduction_band_eV": null}]}, "structure": {"cell": {"a": 7.328, "b": 15.986, "c": 7.134, "beta": 113.2}, "sites": [["Ag", "4e", 0.0212, 0.1107, 0.4673], ["Ag", "4e", 0.2587, 0.604, 0.8402], ["C", "4e", 0.0412, 0.1891, 0.9873], ["C", "4e", 0.2276, 0.2194, 0.1588], ["C", "4e", 0.352, 0.0697, 0.2712], ["C", "4e", 0.3712, 0.1639, 0.285], ["C", "4e", 0.4225, 0.1697, 0.8276], ["C", "4e", 0.4347, 0.7247, 0.5473], ["O", "4e", 0.0121, 0.1112, 0.9759], ["O", "4e", 0.0681, 0.7423, 0.6337], ["O", "4e", 0.1827, 0.5153, 0.2465], ["O", "4e", 0.2732, 0.0374, 0.3819], ["O", "4e", 0.424, 0.0315, 0.1638], ["N", "4e", 0.255, 0.1981, 0.6834], ["N", "4e", 0.4616, 0.6927, 0.068], ["H", "4e", 0.1632, 0.5072, 0.372], ["H", "4e", 0.3259, 0.5241, 0.2868], ["H", "4e", 0.2993, 0.7031, 0.4263], ["H", "4e", 0.442, 0.1026, 0.8461]], "relaxed_in": "r²SCAN+rVV10", "starting_structure": "a measured one from the Crystallography Open Database"}, "ground_state": {"method": "r²SCAN+rVV10", "program": "our DFT code", "energy_above_hull_meV_per_atom": 235, "magnetic_order": "none"}, "notes_on_the_results": {"notes": ["VASP then ran HSE06 on three of the defect's structures and on the perfect cell, with the atoms held. Those are the states that were stable in r²SCAN or might become so, and the hybrid hasn't tested any other charge. The valence-band top is the perfect cell's highest level, moved by r²SCAN's step from its k-point to the true top, and the gap of 2.9 eV is HSE06's by our DFT code.", "The study in r²SCAN has these doubts. A hole traps itself beside it by 0.62 eV, and in the perfect crystal by 0.75 eV, so the defect hardly binds it, and the energy and levels at a charge of +1 aren't counted. The hybrid ran only on its structures, so a level beside a charge of +1 isn't settled here either.", "As the Fermi level rises through the gap, the defect's charge seems to go from +1 to 0. (+1/0) isn't settled, and came out 0.33 eV above the valence-band top and 2.57 eV below the conduction-band bottom. No negative state was found to be stable in the gap.", "Counting from the valence-band top, the study from r²SCAN+rVV10's energies, in the same gap, has (+1/0) at 0.62 eV. That study's energy at a charge of +1 isn't plain r²SCAN's, whose self-interaction tends to spread a carrier. The trapped hole's energy is taken from its orbital, as calculated in the same structure without that carrier. Not all of that study's levels are settled.", "At a charge of 0, it has 1 C at 1.69 Å, where O had 1 C at 1.26 Å, and lies 0.3 Å off the site. At a charge of +1, with one unpaired electron and 54% of the atoms' spin on one Ag and one S, it has 1 C at 1.72 Å, where O had 1 C at 1.26 Å, and lies 0.3 Å off the site.", "With self-interaction taken out, the study in r²SCAN traps a hole 0.62 eV from the valence-band top, at a charge of +1. Methods can differ by half an eV or more on such a carrier, even on one structure.", "HSE06 often makes so wide a gap too narrow, by a few tenths of an eV or, in the widest, by over 2 eV, so levels may lie further from one edge or both than is given, and one just inside the true gap may be missed.", "The remaining notes are on the crystal's structure and ground state.", "Its volume ends 7% smaller than in the measured structure from which it began."], "on_the_method": {"known_error": "This sort of defect wasn't checked systematically, but donors' levels deeper than 0.1 eV were 0.3 eV from measured ones on average, and anion vacancies' 0.5 eV."}}, "run_times": {"this_property": ["Our DFT code, r²SCAN single point, 2 runs (76 atoms): 12 s (16 k-points) and 37 s (60 k-points) on 16 vCPUs (AMD EPYC).", "Our DFT code, r²SCAN single point with band energies, 3 runs (76 atoms): from 24 s (24 k-points, bands at 4 k-points) to 32 s (16 k-points, bands at 49 k-points) on 16 vCPUs (AMD EPYC), summing to 81 s.", "Our DFT code, HSE06 single point with band energies (76 atoms, 12 k-points, bands at 2 k-points): 6.3 min on 32 vCPUs (AMD EPYC).", "Our DFT code, r²SCAN DFPT Γ-point phonons, permittivity and Born charges with their ground state (76 atoms, 20 k-points, further k-points of its own for the field's response): 24 min on 16 vCPUs (AMD EPYC).", "Our DFT code, r²SCAN DFPT Γ-point phonons with their ground state (76 atoms, 84 k-points): 37 min on 16 vCPUs (Intel Xeon).", "pydefect, finite-size charge corrections, 24 runs: 2 to 7 s each on 4 vCPUs, summing to 86 s.", "Its runs, timed or not, include those on the perfect crystal, and the semilocal search for the defect's structures."]}}